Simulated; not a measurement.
{"series": "Exchange of hydroxide, oxide or water for C₂H₄O₃, to give M(VI) with 1 × glycolate, at a net charge of −2", "what_changes": "the element M", "about": "These values are gathered from the members' own records, and the series may have further members that aren't given here. A pair of members is compared in the methods that have both. The methods disagree on it if two put it in opposite orders, each by more than any stated margin, and it's otherwise too close to tell if one is within that margin. Signs are counted likewise. A percentage is null where the mean size is within the margin. Agreement between methods doesn't show that they're right.", "quantities": [{"quantity": "log₁₀ K of exchange, with 12 outer waters", "methods_and_checks": ["Single points in def2-TZVPD and SMD water, with any CCSD(T) in a local approximation (DLPNO) and near its basis limit, on B3LYP-D4's structures and vibrations of the lowest forms that a learned potential proposed, at 25 °C. Any CCSD(T) has ωB97M-V's outer waters. All methods share their arrangements, which scatter by about 6 kJ/mol a solute, so small differences between members may be chance. We found too few measured constants of this sort to check it. As a rough guide, this is the check of our binding constants. Against 553 binding constants that were measured, or follow from measured constants, ωB97M-V's values with 12 outer waters were 2.5 powers of ten off on average (50% of their mean size), with a mean error of +1.8.", "The local approximation can err more for a metal's oxo ions than for other species. On seven such reactions it was within 0.04 eV of canonical CCSD(T) for four, and off by 1.0, 2.2 and 2.3 powers of ten for the rest, the last being for HMnO₄'s pKa with no outer waters, which it puts at −2.0 against the canonical −4.3 (about 50% off)."], "members": [{"member": "Mo", "note": "[MoO₄]²⁻ + C₂H₄O₃ ⇌ [MoO₃(C₂H₂O₃)]²⁻ + H₂O.", "ωB97M-V": 3.0, "PBE0-D3(BJ)": 1.7, "r²SCAN-D4": 2.0, "CCSD(T)": 4.2}, {"member": "W", "note": "[WO₄]²⁻ + C₂H₄O₃ ⇌ [WO₂(C₂H₂O₃)(OH)₂]²⁻.", "ωB97M-V": 5.3, "PBE0-D3(BJ)": 2.3, "r²SCAN-D4": 4.4, "CCSD(T)": 3.7}], "agreement": {"margin": 0.5, "all methods": {"on_each_member's_sign": {"agree": 2, "disagree": 0}, "on_each_pair's_order": {"agree": 0, "disagree": 0, "too_close_to_tell": 1}}, "PBE0-D3(BJ) against ωB97M-V": {"on_each_member's_sign": {"agree": 2, "disagree": 0}, "on_each_pair's_order": {"agree": 1, "disagree": 0}, "mean_difference": -2.15, "mean_absolute_difference_as_percent_of_the_mean_size": 51.8, "mean_absolute_difference_in_changes_between_members_as_percent_of_their_mean_size": 73.9}, "r²SCAN-D4 against ωB97M-V": {"on_each_member's_sign": {"agree": 2, "disagree": 0}, "on_each_pair's_order": {"agree": 1, "disagree": 0}, "mean_difference": -0.95, "mean_absolute_difference_as_percent_of_the_mean_size": 22.9, "mean_absolute_difference_in_changes_between_members_as_percent_of_their_mean_size": 4.3}, "CCSD(T) against ωB97M-V": {"on_each_member's_sign": {"agree": 2, "disagree": 0}, "on_each_pair's_order": {"agree": 0, "disagree": 0, "too_close_to_tell": 1}, "mean_difference": -0.2, "mean_absolute_difference_as_percent_of_the_mean_size": 33.7, "mean_absolute_difference_in_changes_between_members_as_percent_of_their_mean_size": 121.7}}}, {"quantity": "log₁₀ K of exchange, with no outer waters", "methods_and_checks": ["Single points in def2-TZVPD and SMD water, with any CCSD(T) in a local approximation (DLPNO) and near its basis limit, on B3LYP-D4's structures and vibrations of the lowest forms that a learned potential proposed, at 25 °C. Each species' form was chosen by ωB97M-V, allowing for outer waters, and so needn't be its lowest without them, or in another method. We found too few measured constants of this sort to check it. As a rough guide, this is the check of our binding constants. Against 553 binding constants that were measured, or follow from measured constants, ωB97M-V's values with no outer waters were 9.3 powers of ten off on average (185% of their mean size), with a mean error of +9.3.", "The local approximation can err more for a metal's oxo ions than for other species. On seven such reactions it was within 0.04 eV of canonical CCSD(T) for four, and off by 1.0, 2.2 and 2.3 powers of ten for the rest, the last being for HMnO₄'s pKa with no outer waters, which it puts at −2.0 against the canonical −4.3 (about 50% off)."], "members": [{"member": "Mo", "note": "[MoO₄]²⁻ + C₂H₄O₃ ⇌ [MoO₃(C₂H₂O₃)]²⁻ + H₂O.", "ωB97M-V": 6.0, "PBE0-D3(BJ)": 5.4, "r²SCAN-D4": 6.3, "LC-ωPBE-D3(BJ)": 6.2, "CCSD(T)": 7.2}, {"member": "W", "note": "[WO₄]²⁻ + C₂H₄O₃ ⇌ [WO₂(C₂H₂O₃)(OH)₂]²⁻.", "ωB97M-V": 5.3, "PBE0-D3(BJ)": 3.5, "r²SCAN-D4": 5.6, "LC-ωPBE-D3(BJ)": 5.3, "CCSD(T)": 3.7}], "agreement": {"margin": 0.5, "all methods": {"on_each_member's_sign": {"agree": 2, "disagree": 0}, "on_each_pair's_order": {"agree": 1, "disagree": 0}}, "PBE0-D3(BJ) against ωB97M-V": {"on_each_member's_sign": {"agree": 2, "disagree": 0}, "on_each_pair's_order": {"agree": 1, "disagree": 0}, "mean_difference": -1.2, "mean_absolute_difference_as_percent_of_the_mean_size": 21.2, "mean_absolute_difference_in_changes_between_members_as_percent_of_their_mean_size": 171.4}, "r²SCAN-D4 against ωB97M-V": {"on_each_member's_sign": {"agree": 2, "disagree": 0}, "on_each_pair's_order": {"agree": 1, "disagree": 0}, "mean_difference": 0.3, "mean_absolute_difference_as_percent_of_the_mean_size": 5.3, "mean_absolute_difference_in_changes_between_members_as_percent_of_their_mean_size": 0.0}, "LC-ωPBE-D3(BJ) against ωB97M-V": {"on_each_member's_sign": {"agree": 2, "disagree": 0}, "on_each_pair's_order": {"agree": 1, "disagree": 0}, "mean_difference": 0.1, "mean_absolute_difference_as_percent_of_the_mean_size": 1.8, "mean_absolute_difference_in_changes_between_members_as_percent_of_their_mean_size": 28.6}, "CCSD(T) against ωB97M-V": {"on_each_member's_sign": {"agree": 2, "disagree": 0}, "on_each_pair's_order": {"agree": 1, "disagree": 0}, "mean_difference": -0.2, "mean_absolute_difference_as_percent_of_the_mean_size": 24.8, "mean_absolute_difference_in_changes_between_members_as_percent_of_their_mean_size": 400.0}}}, {"quantity": "the product's shortest bond from the centre to that ligand, in Å", "methods_and_checks": ["B3LYP-D4 in C-PCM water, with no outer waters. Each species' form was chosen by ωB97M-V, allowing for outer waters, and so needn't be its lowest without them, or in another method."], "members": [{"member": "Mo", "note": "In [MoO₃(C₂H₂O₃)]²⁻.", "B3LYP-D4": 1.969}, {"member": "W", "note": "In [WO₂(C₂H₂O₃)(OH)₂]²⁻.", "B3LYP-D4": 2.027}]}]}